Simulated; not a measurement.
{"formula": "Ca2In6Sn", "space_group": "P-3m1", "property": "relaxed structure and formation energy", "method": {"name": "r²SCAN", "program": "dft", "known_error": "On alloys and other crystals with few anions or none in our tests, it missed measured formation enthalpies by 0.05 eV per atom and volumes by 1.5% on average. Its competing phases and elements may have used any of our builds. Put on one zero, their energies agreed within 0.13 meV per atom in nine of ten, but about one magnetic run in fifty ended in another state."}, "notes": ["A learned potential took the relaxation's first steps, and DFT finished it. No distortion of lower symmetry was looked for, except any that an order of spins or orbitals brings, so the crystal may be unstable against one.", "The values with spin–orbit coupling rest on a further run, with no atom moved. All the others leave it out.", "The hull is built from a list of measured and predicted phases of these elements, in the same method. Most of those were relaxed by a learned potential and then loosely by DFT, which in a few left the potential's cell as it was.", "The states at the Fermi level are averaged over about 0.1 eV.", "The formation energy is relative to fcc Ca, tetragonal In and grey Sn.", "Our list of phases has no other structure of this formula, so none was compared.", "r²SCAN puts grey tin, the reference for Sn, about 0.1 eV per atom too far below white tin, the metal (against the real difference in Mehl et al., arXiv:2010.07168). So a metal's formation energy can be about 0.1 eV too high for each Sn atom, as our fit to measured intermetallics also finds, with a wide scatter. That changes its energy above the hull only where elemental Sn is a competing phase."], "caution": "Some of these results are doubtful; see the notes after them.", "values": {"formation_energy_eV_per_atom": -0.321, "energy_above_hull_meV_per_atom": 75, "cohesive_energy_eV_per_atom": 2.75, "band_gap_eV": 0.0, "states_at_fermi_level_per_eV_per_atom": 0.39, "unenhanced_sommerfeld_coefficient_mJ_per_K2_per_mol_of_atoms": 0.93, "density_g_per_cm3": 5.97, "volume_Å3_per_atom": 27.44, "magnetic_order": "none", "formation_energy_with_spin_orbit_eV_per_atom": -0.324, "band_gap_with_spin_orbit_eV": 0.0, "states_at_fermi_level_with_spin_orbit_per_eV_per_atom": 0.39, "dimensions_of_bonding": 3, "is_polar": false, "nearest_neighbours_Å": {"In–Sn": 2.99, "Ca–In": 3.5}, "neighbours": {"Ca": "12 In (3 at 3.50, 6 at 3.55 and 3 at 3.86 Å), 3 Sn at 3.93 Å and 3 Ca at 4.22 Å", "In": "1 Sn at 2.99 Å, 6 In (2 at 3.02, 2 at 3.03 and 2 at 3.61 Å) and 4 Ca (1 at 3.50, 2 at 3.55 and 1 at 3.86 Å)", "Sn": "6 In at 2.99 Å and 6 Ca at 3.93 Å [distorted icosahedron]"}, "lowest_mixture_of_other_formulas": [{"formula": "CaIn2", "space_group": "P6_3/mmc", "share_of_atoms": 0.667, "formation_energy_eV_per_atom": -0.594, "structure_is_from": "the Materials Project"}, {"formula": "In", "share_of_atoms": 0.222}, {"formula": "Sn", "share_of_atoms": 0.111}], "energy_above_that_mixture_meV_per_atom": 75}, "structure": {"cell": {"a": 6.636, "c": 6.477}, "sites": [["Ca", "2d", "1/3", "2/3", 0.1367], ["In", "6i", 0.1811, 0.8189, 0.6685], ["Sn", "1a", 0, 0, 0]], "relaxed_in": "r²SCAN", "before_relaxation": {"source": "a calculated one from the Alexandria database", "space_group": "P-3m1", "cell": {"a": 6.69, "c": 6.572}, "sites": [["Ca", "2d", "1/3", "2/3", 0.1344], ["In", "6i", 0.1802, 0.8198, 0.6695], ["Sn", "1a", 0, 0, 0]]}}, "notes_on_the_results": {"notes": ["In a separate calculation of its elastic constants at 0 K, a strain lowered the structure's energy, so it came out mechanically unstable. These values are for it undistorted.", "No lower state came from starting with parallel or opposed spins."]}, "run_times": {"relaxation_and_ground_state": ["The learned potential PET-MAD, first guess at the structure, which DFT may not use (9 atoms): 11 s on 4 vCPUs (AMD EPYC).", "r²SCAN single point, 6 runs (9 atoms): from 8 s (144 k-points, light settings) to 28 s (144 k-points, spin-polarised, light settings) on 4 vCPUs, summing to 1.8 min.", "r²SCAN single point, 4 runs (18 atoms, 72 k-points, spin-polarised, light settings): 6 to 33 s each on 16 vCPUs, summing to 59 s.", "r²SCAN relaxation, 2 runs (9 atoms, 5 steps): 7 s (180 k-points) and 10 s (486 k-points) on 16 vCPUs (AMD EPYC).", "r²SCAN single point with band energies (9 atoms, 180 k-points, bands at 126 k-points): 13 s on 16 vCPUs (AMD EPYC).", "r²SCAN single point with density of states (9 atoms, 5×5×5 k-mesh, 10×10×10 k-mesh for the density of states): 9 s on 16 vCPUs (AMD EPYC).", "r²SCAN+SOC single point with density of states (9 atoms, 5×5×5 k-mesh, 10×10×10 k-mesh for the density of states): 22 s on 16 vCPUs (AMD EPYC).", "Together these used 40 vCPU-minutes."]}}